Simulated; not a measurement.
{"formula": "Li2Tl(CO3)(PO4)", "space_group": "P2_1/m", "property": "electric field gradients and quadrupole couplings", "method": {"name": "r²SCAN", "program": "dft", "known_error": "In our tests on 74 crystals, 83 quadrupole couplings of various elements lay typically 10% from the measured ones, and within 25% four times in five, though small ones can be far off."}, "notes": ["The gradients are for atoms at rest. Vzz is the tensor's principal value of largest size. A coupling is the size of eQVzz/h, for the isotope's tabulated quadrupole moment Q (Stone, IAEA, INDC(NDS)-0833, 2021). A site's number counts its element's sites in the structure's order.", "Spin–orbit coupling is left out, which can move the gradients at and beside Tl. In our tests it moved some heavy elements' by next to nothing, and Bi's in Bi₂Se₃ by over half.", "We haven't compared a gradient at Tl with measurement, so the known error doesn't cover it.", "The remaining notes are on the crystal's structure and ground state.", "The gap in r²SCAN is typically 20 to 30% too narrow, by our tests."], "caution": "Some of these results are doubtful; see the notes after them.", "values": {"sites": {"Li": {"Vzz_1e21_V_per_m2": 0.152, "asymmetry": 0.53, "Vzz_axis": "at 81° to its shortest bond (to O)", "isotope": "7Li", "quadrupole_coupling_size_MHz": 0.147, "highest_NQR_line_MHz": 0.077}, "Tl": {"Vzz_1e21_V_per_m2": 15.7, "asymmetry": 0.55}, "C": {"Vzz_1e21_V_per_m2": 3.27, "asymmetry": 0.37}, "P": {"Vzz_1e21_V_per_m2": 0.63, "asymmetry": 0.65}, "O1": {"Vzz_1e21_V_per_m2": 11.9, "asymmetry": 0.97, "isotope": "17O", "quadrupole_coupling_size_MHz": 7.37, "highest_NQR_line_MHz": 1.96}, "O2": {"Vzz_1e21_V_per_m2": -13.9, "asymmetry": 0.76, "isotope": "17O", "quadrupole_coupling_size_MHz": 8.63, "highest_NQR_line_MHz": 2.38}, "O3": {"Vzz_1e21_V_per_m2": 8.76, "asymmetry": 0.83, "isotope": "17O", "quadrupole_coupling_size_MHz": 5.42, "highest_NQR_line_MHz": 1.48}, "O4": {"Vzz_1e21_V_per_m2": 11.5, "asymmetry": 0.11, "isotope": "17O", "quadrupole_coupling_size_MHz": 7.15, "highest_NQR_line_MHz": 2.14}, "O5": {"Vzz_1e21_V_per_m2": 8.3, "asymmetry": 0.77, "isotope": "17O", "quadrupole_coupling_size_MHz": 5.14, "highest_NQR_line_MHz": 1.41}, "O6": {"Vzz_1e21_V_per_m2": 8.67, "asymmetry": 0.91, "isotope": "17O", "quadrupole_coupling_size_MHz": 5.37, "highest_NQR_line_MHz": 1.44}}}, "structure": {"cell": {"a": 4.814, "b": 6.515, "c": 9.338, "beta": 96.92}, "sites": [["Li", "4f", 0.2146, -0.0067, 0.3319], ["Tl", "2e", 0.2524, 0.25, 0.8763], ["C", "2e", 0.2581, 0.25, 0.5717], ["P", "2e", 0.7619, 0.25, 0.1094], ["O", "2e", 0.0094, 0.25, 0.606], ["O", "2e", 0.3149, 0.25, 0.4427], ["O", "2e", 0.437, 0.25, 0.1015], ["O", "2e", 0.469, 0.25, 0.6775], ["O", "2e", 0.8208, 0.25, 0.9509], ["O", "4f", 0.1159, 0.5618, 0.8064]], "relaxed_in": "r²SCAN", "starting_structure": "a calculated one from the Materials Project"}, "ground_state": {"method": "r²SCAN", "program": "dft", "energy_above_hull_meV_per_atom": 56, "magnetic_order": "none"}, "notes_on_the_results": {"notes": ["Where the asymmetry is near 1, Vzz's sign and axis say little."]}, "run_times": {"this_property": ["r²SCAN single point with electric field gradients (24 atoms, 140 k-points): 10 s on 16 vCPUs (Intel Xeon)."]}}